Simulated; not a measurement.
{"formula": "Ti5TaIn2", "space_group": "I4/mmm", "property": "electric field gradients and quadrupole couplings", "method": {"name": "r²SCAN", "program": "dft", "known_error": "In our tests on 74 crystals, none a known magnet or with a U, 83 quadrupole couplings lay typically 10% from the measured ones, but small ones can be far off, and in four salts with nearly degenerate d orbitals Fe's Mössbauer splittings were mostly 1.6 to 3 times too large."}, "notes": ["The gradients are for atoms at rest. Vzz is the tensor's principal value of largest size. A coupling is the size of eQVzz/h, for the isotope's tabulated quadrupole moment Q (Stone, IAEA, INDC(NDS)-0833, 2021). A site's number counts its element's sites in the structure's order.", "Spin–orbit coupling is left out, which can move the gradients at and beside Ta and In. In our tests it moved some heavy elements' by next to nothing, and Bi's in Bi₂Se₃ by over half.", "The gradients are those of the magnetic state, whose order, uneven filling of the orbitals or slight distortion can give a site a gradient or an asymmetry that the structure's symmetry forbids. Where it makes a site's atoms differ, the largest is given. An NQR line leaves out the hyperfine field of that order, which would split it.", "The remaining notes are on the crystal's structure and ground state.", "r²SCAN can give a metal moments that are too large, or that the real one lacks, and can choose the wrong order."], "caution": "Some of these results are doubtful; see the notes after them.", "structure": {"cell": {"a": 4.74, "c": 13.028}, "sites": [["Ti", "2a", 0, 0, 0], ["Ti", "8g", 0, 0.5, 0.1155], ["Ta", "2b", 0, 0, 0.5], ["In", "4e", 0, 0, 0.2504]], "relaxed_in": "r²SCAN", "starting_structure": "a calculated one from the Alexandria database"}, "values": {"sites": {"Ti1": {"Vzz_1e21_V_per_m2": 4.87, "asymmetry": 0.0, "isotope": "49Ti", "quadrupole_coupling_size_MHz": 29.1, "highest_NQR_line_MHz": 6.24}, "Ti2": {"Vzz_1e21_V_per_m2": 1.42, "asymmetry": 0.61, "isotope": "49Ti", "quadrupole_coupling_size_MHz": 8.46, "highest_NQR_line_MHz": 1.74}, "Ta": {"Vzz_1e21_V_per_m2": 28.5, "asymmetry": 0.0, "isotope": "181Ta", "quadrupole_coupling_size_MHz": 2182, "highest_NQR_line_MHz": 468}, "In": {"Vzz_1e21_V_per_m2": -8.2, "asymmetry": 0.0, "Vzz_axis": "along c (along its bonds to Ta and Ti)", "isotope": "115In", "quadrupole_coupling_size_MHz": 153, "highest_NQR_line_MHz": 25.5}}}, "ground_state": {"method": "r²SCAN", "program": "dft", "energy_above_hull_meV_per_atom": 20, "magnetic_order": "antiferromagnetic"}, "notes_on_the_results": {"notes": ["By Löwdin's projections, In's p orbital along the axis of Vzz holds 1.00 electrons, and the two across it 0.85 each on average. These counts move charge from anions to cations, so they compare only between sites with like neighbours, and to about 0.03 electron. In our tests an imbalance of under 0.2 electron followed the gradient poorly.", "At Ti1, Ti2 and Ta, a coarser mesh of k-points may change the gradient by up to a quarter, or by 0.04 × 10²¹ V/m² where it is small."]}, "run_times": {"this_property": ["r²SCAN single point with electric field gradients, 2 runs (16 atoms, spin-polarised): 41 s (324 k-points) and 77 s (726 k-points) on 16 vCPUs (AMD EPYC).", "r²SCAN single point (16 atoms, 400 k-points, spin-polarised): 75 s on 16 vCPUs (AMD EPYC).", "Together these used 51 vCPU-minutes."]}}